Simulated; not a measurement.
{"step": "Ta(NH2)Br3* → Ta(NH2)Br2* + Br*", "face": "ε-TaN(10-11)", "about": "Part of a network of reactions for the thermal atomic layer deposition of TaN on itself. The slab was cut from the crystal at rev-vdW-DF2's lattice (a = 5.210, c = 2.913 Å), and is 9.2 Å thick, with its lowest 58% of atoms held and N outermost. In rev-vdW-DF2 it had the lowest surface energy of 12 endings with the film's own formula, of 4 low-index faces that aren't polar, each in its smallest cell. In rev-vdW-DF2's tests of this slab with Cl, CO and an adatom, a finer k-mesh than the energies' moved an energy of adsorption by up to 0.02 eV (0.7%), a wider cell (where the site was the same) by 0.006 eV (0.3%), and more held layers by 0.03 eV (1.1%), where the percentages are of those energies' mean size. Vibrations are taken on a rigid slab, so by the reduced mass the stretch of a bond to one of its N, other than H's, can be a quarter or more too low. The film is taken to be this form of the crystal, though it may grow in another, or be amorphous.", "method": "Plane-wave PAW DFT in our DFT code. rev-vdW-DF2 made the structures and vibrations, from starts that learned potentials proposed, and r²SCAN+rVV10, optB88-vdW and RPBE are single points on those structures. optB88-vdW is close kin to rev-vdW-DF2, so their agreement shows little, and RPBE has no dispersion, so it binds large fragments too weakly. A star marks what is adsorbed. Each fragment is alone in its cell on a clean face, where a film that grows is crowded and rough. Energies are electronic, with no zero-point energy unless they say so. The slab is Ta48N48, with its lowest 56 atoms held, in a cell of 1.12 nm² by 25 Å, with a dipole correction. Its k-mesh is 2×2 shifted for structures and 3×3 shifted for energies, which are extrapolated from a Gaussian smearing of 0.2 eV. Each energy had a search for lower electronic states. rev-vdW-DF2's also tested for a magnet, and the other methods have spin only where it found one. Wavenumbers are with the slab held still, so by the reduced mass the stretch of a bond to one of its atoms is too low, by up to about half where that atom is much the lighter. Reactants and products are each at their lowest found, and apart, from runs that aren't among those timed here. Atoms count as bonded within 1.22 times the sum of their covalent radii plus 0.1 Å, and hollows of different stacking aren't told apart.", "search": "The learned potential PET-MAD began 18 scans and 40 guesses with the bonds half made, and refined the lowest, which it also tried at 24 other places. Another learned potential climbed from 32 copies of the lowest tops. DFT tried 4 of the lowest paths, and a lower one may exist. Moves between sites and conformers are taken to be faster than the step. One calculator jumped between all these structures, which is the likely cause of any warning on its trajectory's energy.", "known_errors": ["Against 15 barriers of small molecules on Ru, Rh, Ir and NiAl, derived from measurements (three are those of functionals that match molecular beams, one of them RPBE), the mean absolute error was 0.41 eV (46% of the mean size) in rev-vdW-DF2, 0.50 (55%) in r²SCAN+rVV10, 0.35 (39%) in optB88-vdW and 0.16 (18%) in RPBE. On average rev-vdW-DF2 put the 7 from the gas 0.56 eV (77%) too low, the 5 splittings on the surface 0.29 eV (31%) too low and the 3 recombinations 0.28 eV (22%) too high. In rev-vdW-DF2, 29 differences between them of over 0.2 eV (0.87 on average) were 58% off, and 86% had the right sign. So rev-vdW-DF2 missed our pass mark (0.2 eV and 25%, with differences under 50% off and 85% right in sign). RPBE met it. Trends between faces are barely tested. No measured case had a halogen, a precursor or a large ligand, or was on Mo or a silicide.", "In all 26 whole reactions that were checked against tabulated enthalpies (of metal halides, carbonyls and RuO₄), all four methods put the way from the gaseous precursor to the film too far uphill, by a mean 1.6 to 1.9 eV a molecule (47% to 57% of the mean size). Their spread doesn't show this error, and how it's shared among the steps is unknown.", "A random 162 steps were searched again on PET-MAD alone, about three times as hard and from another seed. In rev-vdW-DF2 its top was over 0.1 eV lower (about 14% of a typical barrier) in 24, and that much higher in 11. Only 10 of the lower ones were converged saddles that lead to the products, and those were at most 0.5 eV lower.", "As a test of the program alone, VASP made r²SCAN+rVV10 single points on the same structures for 1099 steps of smaller fragments without spin. Its barriers differed from our DFT code's by a mean 0.004 eV (0.6% of their mean size), and by at most 0.03."], "outcome": "On the lowest proposed path DFT found no saddle, and its start relaxed straight to the products. The top is no stationary point: DFT relaxed it with its reacting coordinates held where PET-MAD's path was highest, and with springs on any other bond within the adsorbate that was about to part.", "top_above_the_reactants_eV": {"rev-vdW-DF2": -0.06, "r²SCAN+rVV10": -0.03, "optB88-vdW": -0.03, "RPBE": -0.23, "range": "0.20 eV, of values near zero (0.03 eV without RPBE)"}, "reaction_energy_eV": {"rev-vdW-DF2": -0.61, "r²SCAN+rVV10": -0.69, "optB88-vdW": -0.62, "RPBE": -0.84, "range": "0.23 eV, 33% of their mean size (0.08 eV without RPBE)", "signs": "agree"}, "rates": {"about": "By transition-state theory, at kT/h over the highest in free energy of the top and the two sides, with no tunnelling, diffusion or count of equivalent paths. Where two fragments meet, a constant is per site, and is to be multiplied by both coverages. The adsorbate's atoms vibrate harmonically on a rigid slab, with imaginary modes and those under 50 cm⁻¹ raised to that, which understates the entropy of what is loosely bound.", "°C": [200, 300, 400], "forward": {"rev-vdW-DF2_zero_point_change_to_the_top_eV": 0.01, "rev-vdW-DF2_prefactor_over_the_top_at_300_°C_per_s": "3.3e+12", "log10_rate_constant_per_s": {"rev-vdW-DF2": [13.0, 13.0, 12.9], "r²SCAN+rVV10": [12.8, 12.7, 12.7], "optB88-vdW": [12.7, 12.7, 12.6], "RPBE": [13.0, 13.1, 13.1], "range": [0.3, 0.4, 0.5], "range_without_RPBE": [0.3, 0.3, 0.3]}}, "backward": {"rev-vdW-DF2_zero_point_change_to_the_top_eV": 0.01, "rev-vdW-DF2_prefactor_over_the_top_at_300_°C_per_s": "1.3e+12", "log10_rate_constant_per_s": {"rev-vdW-DF2": [6.1, 7.2, 7.9], "r²SCAN+rVV10": [5.1, 6.3, 7.1], "optB88-vdW": [5.7, 6.8, 7.6], "RPBE": [3.7, 5.3, 6.5], "range": [2.4, 1.9, 1.4], "range_without_RPBE": [1.0, 0.9, 0.8]}}}, "in_rev-vdW-DF2": {"apart": {"Ta(NH2)Br3*": "Ta to 1 N and 4 Ta; Br to 1 Ta (×2); Br to 2 Ta; N to 1 Ta", "Ta(NH2)Br2*": "Ta to 1 N and 3 Ta; Br to 1 Ta; N to 1 Ta", "Br*": "Br to 2 Ta"}, "along_the_path": {"top": {"eV_against_the_top_on_the_structures_mesh": 0.0, "parting_Ta1–Br3_Å": 3.29, "bonded": "Ta to 2 N and 4 Ta; Br to 2 Ta; Br to 1 Ta; N to 1 Ta"}, "after": {"eV_against_the_top_on_the_structures_mesh": -0.32, "parting_Ta1–Br3_Å": 4.14, "bonded": "Ta to 2 N and 4 Ta; Br to 2 Ta; Br to 1 Ta; N to 1 Ta"}}, "at_the_top": {"bonds_to_the_slab_Å": {"Ta1–N(s)": [2.02, 2.19], "Ta1–Ta(s)": [2.98, 2.98, 3.06, 3.57], "Br3–Ta(s)": [2.67, 3.19], "Br4–Ta(s)": [2.83], "N5–Ta(s)": [2.16]}, "own_bonds_Å": {"Ta1–Br2": 2.5, "Ta1–Br4": 2.69, "Ta1–N5": 2.16, "N5–H6": 1.02, "N5–H7": 1.03}, "bader_charge_e": -0.44, "bader_charges_e": {"Ta1": 1.8, "Br2": -0.55, "Br3": -0.59, "Br4": -0.57, "N5": -1.27, "H6": 0.38, "H7": 0.37}, "work_function_eV": {"clean": 4.28, "with_it": 4.68}, "d_band_centre_of_the_bonded_atoms_when_clean_eV": 0.92, "largest_move_of_a_slab_atom_Å": 0.16, "wavenumbers_cm-1": "26i 32 50 58 59 71 109 119 141 149 173 190 227 410 507 644 754 787 1503 3329 3459", "structure_Å": "Ta1 0.00 0.00 1.16; Br2 -0.49 -1.11 3.36; Br3 -3.02 1.26 1.47; Br4 0.59 2.49 1.97; N5 2.10 -0.26 1.60; H6 2.33 -1.21 1.89; H7 2.46 0.39 2.31; Ta(s) -1.66 0.38 -1.28; Ta(s) 0.28 2.97 -0.79; Ta(s) 0.27 -2.27 -0.87; N(s) 0.40 0.90 -0.80; Ta(s) 2.48 0.26 -0.47; N(s) -1.24 -1.22 0.13; Ta(s) -2.91 3.03 -0.52"}}, "notes": ["Another path has a saddle in rev-vdW-DF2, at +0.29 eV from this top.", "In rev-vdW-DF2, r²SCAN+rVV10, RPBE the top lies below the reactants or the products, so the barrier is only the rise to the higher of those."], "run_times": ["a search for a fragment's poses with the learned potential PET-MAD (103 atoms): 749 s on 16 vCPUs (AMD EPYC).", "a search for a step's saddles with the learned potential PET-MAD (103 atoms): 513 s on 16 vCPUs (Intel Xeon).", "rev-vdW-DF2 search for a saddle and its ends in our DFT code, with the learned potential PET-MAD choosing the steps, 2 runs (103 atoms): 1,061 to 2,055 s each on 16 vCPUs (AMD EPYC).", "rev-vdW-DF2 relaxation of a slab in our DFT code (96 atoms): 72 s on 16 vCPUs (AMD EPYC).", "rev-vdW-DF2 single point on a slab in our DFT code, with a search for lower electronic states, 3 runs (96 to 103 atoms): 51 to 2,142 s each on 16 vCPUs (Intel Xeon).", "r²SCAN+rVV10 single point on a slab in our DFT code, with a search for lower electronic states, 2 runs (96 to 103 atoms): 368 to 514 s each on 16 vCPUs (AMD EPYC, Intel Xeon).", "optB88-vdW single point on a slab in our DFT code, with a search for lower electronic states, 2 runs (96 to 103 atoms): 78 to 88 s each on 16 vCPUs (AMD EPYC).", "RPBE single point on a slab in our DFT code, with a search for lower electronic states, 2 runs (96 to 103 atoms): 153 to 276 s each on 16 vCPUs (Intel Xeon).", "searches for saddles and their ends with a learned potential, and not DFT (103 atoms): 17 s on one shared H100.", "rev-vdW-DF2 force constants of an adsorbate by finite differences in our DFT code, 2 runs (103 atoms): 588 to 679 s each on 16 vCPUs (AMD EPYC, Intel Xeon)."]}